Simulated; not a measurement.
{"formula": "Nb4InSiC2", "space_group": "P-6m2", "property": "plasma frequency and Fermi velocity", "method": {"name": "r²SCAN", "program": "The DFT code and BoltzTraP2 26.3.1", "known_error": "In our tests on 28 metals, its plasma frequencies missed the measured ones by 13% in the median and were mostly too high, most of all in the magnets Fe and FeSn, at 1.7 and 2.6 times the measured."}, "notes": ["BoltzTraP2 interpolated the bands from 132 irreducible k-points. The sums over the Fermi surface are at 300 K, without spin–orbit coupling. The plasma frequency is Drude's, unscreened. All electrons are taken to have one mean free path λ, which isn't calculated. Correlations that make electrons heavier are left out."], "values": {"plasma_frequency_eV": 3.5, "rms_fermi_velocity_1e5_m_per_s": 4.3, "resistivity_times_mean_free_path_1e-16_ohm_m2": 19.6, "lowest_plasma_frequency_eV": 2.24, "highest_plasma_frequency_eV": 3.98, "resistivity_times_mean_free_path_along_best_axis_1e-16_ohm_m2": 15.4, "resistivity_times_mean_free_path_along_worst_axis_1e-16_ohm_m2": 43.3}, "structure": {"cell": {"a": 3.205, "c": 13.383}, "sites": [["Nb", "2g", 0, 0, 0.3581], ["Nb", "2h", "1/3", "2/3", 0.1794], ["In", "1a", 0, 0, 0], ["Si", "1d", "1/3", "2/3", 0.5], ["C", "2i", "2/3", "1/3", 0.2666]], "relaxed_in": "r²SCAN", "starting_structure": "a calculated one from the Open Quantum Materials Database"}, "ground_state": {"method": "r²SCAN", "program": "dft", "energy_above_hull_meV_per_atom": 68, "magnetic_order": "none"}, "notes_on_the_results": {"notes": ["The plasma frequency is 3.98 eV in the ab plane and 2.24 along c, with a root mean square of 3.50. On their own k-mesh, these sums have 0.38 states per eV and atom at the Fermi level.", "The resistivity times λ is 15.4 × 10⁻¹⁶ Ω m² in the ab plane and 43.3 along c, with a harmonic mean of 19.6."]}, "run_times": {"this_property": ["r²SCAN single point with band energies, 2 runs (8 atoms, 432 k-points): 17 s (bands at 81 k-points) and 18 s (bands at 132 k-points) on 4 vCPUs (AMD EPYC).", "r²SCAN single point with band energies (8 atoms, 432 k-points, bands at 320 k-points): 14 s on 16 vCPUs (AMD EPYC).", "BoltzTraP2, band interpolation and Boltzmann transport, 2 runs (8 atoms, 5 bands): 5 s (81 irreducible k-points) and 5 s (132 irreducible k-points) on 4 vCPUs (AMD EPYC).", "Together these used 6.7 vCPU-minutes."]}}